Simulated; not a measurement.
{"formula": "Hf4BC2", "space_group": "Cmcm", "property": "electric field gradients and quadrupole couplings", "method": {"name": "r²SCAN", "program": "dft", "known_error": "In our tests on 74 crystals, 83 quadrupole couplings of various elements lay typically 10% from the measured ones, and within 25% four times in five, though small ones can be far off."}, "notes": ["The gradients are for atoms at rest. Vzz is the tensor's principal value of largest size. A coupling is the size of eQVzz/h, for the isotope's tabulated quadrupole moment Q (Stone, IAEA, INDC(NDS)-0833, 2021). A site's number counts its element's sites in the structure's order.", "Spin–orbit coupling is left out, which can move the gradients at and beside Hf. In our tests it moved some heavy elements' by next to nothing, and Bi's in Bi₂Se₃ by over half."], "caution": "Some of these results are doubtful; see the notes after them.", "structure": {"cell": {"a": 3.304, "b": 10.834, "c": 11.161}, "sites": [["Hf", "4a", 0, 0, 0], ["Hf", "4c", 0, 0.4481, 0.25], ["Hf", "8f", 0, 0.2698, 0.6167], ["B", "4c", 0, 0.1082, 0.25], ["C", "8f", 0, 0.3632, 0.0619]], "relaxed_in": "r²SCAN", "starting_structure": "a calculated one from the Alexandria database"}, "values": {"sites": {"Hf1": {"Vzz_1e21_V_per_m2": 37.8, "asymmetry": 0.12, "isotope": "177Hf", "quadrupole_coupling_size_MHz": 3082, "highest_NQR_line_MHz": 660}, "Hf2": {"Vzz_1e21_V_per_m2": 7.4, "asymmetry": 0.82, "isotope": "177Hf", "quadrupole_coupling_size_MHz": 603, "highest_NQR_line_MHz": 120}, "Hf3": {"Vzz_1e21_V_per_m2": -6.53, "asymmetry": 0.71, "isotope": "177Hf", "quadrupole_coupling_size_MHz": 532, "highest_NQR_line_MHz": 108}, "B": {"Vzz_1e21_V_per_m2": 0.53, "asymmetry": 0.2, "Vzz_axis": "along c", "isotope": "11B", "quadrupole_coupling_size_MHz": 0.519, "highest_NQR_line_MHz": 0.261}, "C": {"Vzz_1e21_V_per_m2": 0.15, "asymmetry": 0.95}}}, "ground_state": {"method": "r²SCAN", "program": "dft", "energy_above_hull_meV_per_atom": 85, "magnetic_order": "none"}, "notes_on_the_results": {"notes": ["By Löwdin's projections, B's p orbital along the axis of Vzz holds 0.91 electrons, and the two across it 0.93 each on average. These counts move charge from anions to cations, so they compare only between sites with like neighbours, and to about 0.03 electron. In our tests an imbalance of under 0.2 electron followed the gradient poorly.", "At Hf1, Hf2, Hf3 and C, a coarser mesh of k-points may change the gradient by up to a quarter, or by 0.04 × 10²¹ V/m² where it is small.", "Where the asymmetry is near 1, Vzz's sign and axis say little."]}, "run_times": {"this_property": ["r²SCAN single point with electric field gradients, 2 runs (14 atoms): 23 s (450 k-points) and 45 s (960 k-points) on 16 vCPUs (Intel Xeon).", "r²SCAN single point (14 atoms, 450 k-points): 33 s on 16 vCPUs (Intel Xeon).", "Together these used 27 vCPU-minutes."]}}